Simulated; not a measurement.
{"reaction": "[Hf(C₂H₄NO₂)(OH)₅]²⁻ + C₂H₅NO₂ ⇌ [Hf(C₂H₄NO₂)₂(OH)₄]²⁻ + H₂O", "what": "Exchange of hydroxide, oxide or water for C₂H₅NO₂, to give Hf(IV) with 2 × glycinate, at a net charge of −2", "ligand": {"name": "glycinate", "as_a_neutral_molecule": "C₂H₅NO₂", "SMILES_without_its_movable_protons,_and_with_its_donors_numbered": "[NH2:1]CC([O-:2])=[O:3]"}, "about": "An equilibrium in water at 25 °C and infinite dilution, of the sort that decides what wet etches, cleans and polishes dissolve and keep in solution. A complex here has one central atom, and is given in its lowest form found, with whatever number of bound waters that has. Ions and ligands are crossed to fill series, so many of these species would really precipitate, polymerise or react further, or form too slowly to be seen, and none of that is considered.", "series": ["Exchange of hydroxide, oxide or water for C₂H₅NO₂, to give M(IV) with 2 × glycinate, at a net charge of −2", "Exchange of hydroxide, oxide or water for L, with a charge of 0, to give Hf(IV) with 2 × L, at a net charge of −2", "Exchange of hydroxide, oxide or water for C₂H₅NO₂, to give Hf(IV) with n × glycinate, at a net charge of −2", "Exchange of hydroxide, oxide or water for C₂H₅NO₂, to give Hf(IV) with 2 × glycinate, at a net charge of q"], "method": {"solvent": "There are two models of the water, both inside a continuum. The fuller one gives each solute 12 explicit outer waters, beyond any that are bound to its centre. The other has no outer waters. The continuum has no hydrogen bonds, and hydrates small or highly charged ions too weakly, so without outer waters a reaction that neutralises charge is often too favourable by many powers of ten.", "structures": "The learned potential OrbMol-v2, with a cheap continuum and corrections from DFT, searched the number of bound waters, the donors, the protons' places, the shape and the conformation. The lowest forms were then relaxed in B3LYP-D4 by PySCF, in C-PCM water with SMD's radii, with def2-SVP on H to F, def2-TZVP on heavier atoms (less the main groups' f functions), and diffuse functions on N, chalcogens and halogens. They were ranked by their free energy in ωB97M-V, the main method, less 8 kJ/mol for each bound water, which is our estimate of its gain from outer waters. The lowest was given outer waters, as were any close second and any likely form with one or two more bound waters, which may last only among outer ones. The lowest of those was then taken, by that method and the potential's vibrations, or by DFT's own where those were in doubt. It's used in every method. The model with no outer waters uses the form from which that cluster was begun, which needn't be its own lowest. Except under its clusters, a species is described below as it is with no outer waters.", "outer_waters": "The learned potential searched about 250 arrangements of the outer waters on that form, and B3LYP-D4 relaxed the whole of the likeliest cluster in which the solute keeps its protons and ligands. Its vibrations are from one-sided differences of DFT's forces, less the potential's estimate of their anharmonic error. A solute X has the chemical potential of X(H₂O)₁₂, less that of (H₂O)₁₂ at a twelfth of the liquid's concentration. One minimum so stands for the liquid's many arrangements. Bound waters may come off as it relaxes, which leaves more than 12 outer ones, and those further ones are subtracted at water's own chemical potential. The solute's conformation isn't searched again among the waters, so it may keep an inner hydrogen bond that they would really open. A free ligand, or an ion with only water's ligands, usually has the mean of two or three independent searches. Any CCSD(T) value with outer waters is ωB97M-V's, plus what CCSD(T) changes in the reaction without them, in which each proton is for this counted as H₃O⁺ less H₂O. There is none if a species has another form among the waters.", "free_energies": "All methods share the terms for nuclear motion: a rigid rotor with B3LYP-D4's unscaled harmonic vibrations, from differences of its forces, with Grimme's free-rotor entropy for modes under about 100 cm⁻¹. Small imaginary wavenumbers, which waters' nearly free turns often give, count as real. The terms include the spin's multiplicity and the symmetry number, which for a complex and its clusters is that of its donors on the nearest ideal polyhedron, halved if it's chiral and its ligand isn't. A linear complex has the whole molecule's, if that is larger. Other forms, conformers and orbital degeneracy aren't counted. Solutes are at 1 mol/L, and water is the pure liquid.", "stand_ins": "So it searched again, with a closed-shell element standing in for the centre, for the forms and outer waters of [Hf(C₂H₄NO₂)(OH)₅]²⁻, and for the forms and outer waters of [Hf(C₂H₄NO₂)₂(OH)₄]²⁻. DFT relaxed both results with the real element, and the second was taken if it was clearly lower or a new form.", "energies": "Final energies are single points by PySCF, in the def2-TZVPD basis with density fitting, in SMD's continuum of water at 25 °C, with SMD18's radii for Br and I and at least 2 Å for each metal. Elements past Kr have def2's scalar-relativistic core potentials, and there is no other relativity, no spin–orbit coupling and no counterpoise correction. The second continuum is C-PCM, with 1.2 times the van der Waals radii (1.32 Å for H, and at least 2.4 Å for metals) and no surface tensions. The values in a vacuum are on the same structures. There most ions with two or more negative charges don't bind their last electrons, which only the basis holds in.", "water": "With outer waters, a water molecule's chemical potential is the step from (H₂O)₁₂ to (H₂O)₁₃, by the means of about 16 searches of each. Without them, it's that of one molecule in the continuum, at 55.34 mol/L.", "properties": "Charges, spins and Wiberg's bond orders are of ωB97M-V's orbitals in SMD, in intrinsic atomic orbitals that are built on the free atoms' Hartree–Fock orbitals. The frontier levels are that calculation's too, where the lowest empty one is often a diffuse state, and the dipole is about the centre of mass.", "tests": "Of 464 species that were searched again with twice the starts, 13 came out over 14 kJ/mol lower with outer waters, which is 2.5 powers of ten in a constant, and 13 as much higher. The largest fall was 25 kJ/mol. Of 925 searches of outer waters on ions that had several, 1 ended over 25 kJ/mol above their middle one, or the lower of two. Such a stray is left out, but wouldn't be noticed in a complex with a ligand, which nearly always has only one. In 189 reactions with no outer waters, ωB97M-V/def2-QZVPPD was 2.9 kJ/mol from the main method on average (4.2% of their free energies' mean size). In 189 reactions with no outer waters, ωB97M-V by Psi4 was 0.9 kJ/mol from the main method on average (1.3% of their free energies' mean size).", "runs": "The runs below include those on rival forms, whose warnings needn't apply to the forms that are used."}, "results": [{"model": "with 12 outer waters", "equation": "[Hf(C₂H₄NO₂)(OH)₅]²⁻ + C₂H₅NO₂ ⇌ [Hf(C₂H₄NO₂)₂(OH)₄]²⁻ + H₂O", "known_error": "We found too few measured constants of this sort to check it. As a rough guide, this is the check of our binding constants. Against 553 binding constants that were measured, or follow from measured constants, ωB97M-V's values with 12 outer waters were 2.5 powers of ten off on average (50% of their mean size), with a mean error of +1.8.", "scatter": "Independent searches of one solute's outer waters scatter by about 6 kJ/mol, which here is a standard deviation of about 1.5 in the value.", "log₁₀ K of exchange": {"ωB97M-V": -0.4, "PBE0-D3(BJ)": -1.1, "r²SCAN-D4": -1.8}, "agreement": "The 3 methods agree in sign, and span 1.4. They share the structures and the model of the water, whose errors aren't in that spread."}, {"model": "with no outer waters", "equation": "[Hf(C₂H₄NO₂)(OH)₅]²⁻ + C₂H₅NO₂ ⇌ [Hf(C₂H₄NO₂)₂(OH)₄]²⁻ + H₂O", "known_error": "We found too few measured constants of this sort to check it. As a rough guide, this is the check of our binding constants. Against 553 binding constants that were measured, or follow from measured constants, ωB97M-V's values with no outer waters were 9.3 powers of ten off on average (185% of their mean size), with a mean error of +9.3.", "log₁₀ K of exchange": {"ωB97M-V": 3.2, "PBE0-D3(BJ)": 3.4, "r²SCAN-D4": 2.5, "LC-ωPBE-D3(BJ)": 3.3}, "agreement": "The 4 methods agree in sign, and span 0.9, or 28% of ωB97M-V's value. They share the structures and the model of the water, whose errors aren't in that spread.", "in_another_continuum": {"ωB97M-V in C-PCM": 5.7}}], "free_energy's_parts_kJ_per_mol": {"ωB97M-V energy in a vacuum": -248.0, "ωB97M-V SMD solvation": 207.4, "B3LYP-D4 nuclear motion, with spin and symmetry": 22.6, "total with no outer waters": -18.0, "ωB97M-V change to the model with outer waters": 20.2, "total with 12 outer waters": 2.2}, "species": [{"species": "[Hf(C₂H₄NO₂)(OH)₅]²⁻", "spin": "singlet", "coordination_number": 7, "shape": "pentagonal bipyramidal", "opposite_each_other": ["OH and OH", "OH and OH"], "bonds_to_the_centre": [{"donor": "carboxyl O of C₂H₄NO₂", "B3LYP-D4_lengths_Å": [2.342], "ωB97M-V_bond_orders": [0.33]}, {"donor": "amine N of C₂H₄NO₂", "B3LYP-D4_lengths_Å": [2.458], "ωB97M-V_bond_orders": [0.3]}, {"donor": "OH", "B3LYP-D4_lengths_Å": [2.105, 2.106, 2.13, 2.135, 2.139], "ωB97M-V_bond_orders": [0.64, 0.64, 0.64, 0.62, 0.61]}], "ωB97M-V_charges_e": {"Hf": 1.6, "C₂H₄NO₂": -0.59, "OH, on average": -0.6}, "most_positive_proton": {"on": "O", "ωB97M-V_charge_e": 0.372, "B3LYP-D4_bond_length_Å": 0.966}, "ωB97M-V_levels_eV": {"highest filled": -9.746, "lowest empty": 0.906}, "ωB97M-V_dipole_D": 8.83, "ωB97M-V_SMD_solvation_energy_kJ_per_mol": -885.3, "B3LYP-D4_zero_point_energy_kJ_per_mol": 346.2, "symmetry_number": 1, "searched": {"relaxations by the learned potential": 704, "constitutions ranked by DFT": 72, "forms that DFT began to relax": 22}, "other_forms": [{"form": "[Hf(C₂H₄NO₂)(OH)₅]²⁻", "spin": "singlet", "shape": "octahedral", "donors": {"amine N of C₂H₄NO₂": 1, "OH": 5}, "free_energy_above_it_with_no_outer_waters_kJ_per_mol": {"ωB97M-V": 9.0, "PBE0-D3(BJ)": 2.2, "r²SCAN-D4": 7.4, "LC-ωPBE-D3(BJ)": 5.6}}], "forms_compared_with_outer_waters": {"about": "Each is from its own search, and as DFT left it. Their free energies are by ωB97M-V and the learned potential's vibrations, and are unsure by about 10 kJ/mol. ", "forms": [{"form": "[Hf(C₂H₄NO₂)(OH)₅]²⁻", "spin": "singlet", "shape": "pentagonal bipyramidal", "donors": {"amine N of C₂H₄NO₂": 1, "carboxyl O of C₂H₄NO₂": 1, "OH": 5}, "free_energy_kJ_per_mol": 0}, {"form": "[Hf(C₂H₄NO₂)(OH)₅]²⁻", "spin": "singlet", "shape": "octahedral", "donors": {"amine N of C₂H₄NO₂": 1, "OH": 5}, "free_energy_kJ_per_mol": 12}]}, "its_clusters_with_outer_waters": [{"hydrogen_bonds_given_to_the_outer_waters": 2, "hydrogen_bonds_taken_from_them": 11, "ωB97M-V_charge_on_them_e": -0.91, "B3LYP-D4_bonds_to_the_centre_Å": {"carboxyl O of C₂H₄NO₂": [2.295], "amine N of C₂H₄NO₂": [2.428], "OH": [2.083, 2.125, 2.146, 2.148, 2.151]}, "ωB97M-V_chemical_potential_less_that_with_no_outer_waters_kJ_per_mol": -63.9}]}, {"species": "C₂H₅NO₂", "spin": "singlet", "the_ligands'_movable_protons_are_on": {"amine N": 1}, "most_positive_proton": {"on": "N", "ωB97M-V_charge_e": 0.39, "B3LYP-D4_bond_length_Å": 1.029}, "ωB97M-V_most_negative_donor's_charge_e": -0.76, "ωB97M-V_levels_eV": {"highest filled": -9.966, "lowest empty": 1.012}, "ωB97M-V_dipole_D": 15.44, "ωB97M-V_SMD_solvation_energy_kJ_per_mol": -195.6, "B3LYP-D4_zero_point_energy_kJ_per_mol": 213.5, "symmetry_number": 1, "searched": {"relaxations by the learned potential": 264, "constitutions ranked by DFT": 4, "forms that DFT began to relax": 11}, "its_clusters_with_outer_waters": [{"hydrogen_bonds_given_to_the_outer_waters": 3, "hydrogen_bonds_taken_from_them": 3, "ωB97M-V_charge_on_them_e": -0.06, "ωB97M-V_chemical_potential_less_that_with_no_outer_waters_kJ_per_mol": -8.4}, {"hydrogen_bonds_given_to_the_outer_waters": 2, "hydrogen_bonds_taken_from_them": 3, "ωB97M-V_charge_on_them_e": -0.11, "ωB97M-V_chemical_potential_less_that_with_no_outer_waters_kJ_per_mol": -5.4}, {"hydrogen_bonds_given_to_the_outer_waters": 3, "hydrogen_bonds_taken_from_them": 5, "ωB97M-V_charge_on_them_e": -0.12, "ωB97M-V_chemical_potential_less_that_with_no_outer_waters_kJ_per_mol": -6.4}]}, {"species": "[Hf(C₂H₄NO₂)₂(OH)₄]²⁻", "spin": "singlet", "coordination_number": 7, "shape": "pentagonal bipyramidal", "opposite_each_other": ["OH and OH", "OH and amine N of C₂H₄NO₂"], "bonds_to_the_centre": [{"donor": "carboxyl O of C₂H₄NO₂", "B3LYP-D4_lengths_Å": [2.317], "ωB97M-V_bond_orders": [0.34]}, {"donor": "amine N of C₂H₄NO₂", "B3LYP-D4_lengths_Å": [2.438, 2.452], "ωB97M-V_bond_orders": [0.31, 0.31]}, {"donor": "OH", "B3LYP-D4_lengths_Å": [2.076, 2.083, 2.087, 2.102], "ωB97M-V_bond_orders": [0.69, 0.69, 0.71, 0.68]}], "ωB97M-V_charges_e": {"Hf": 1.61, "C₂H₄NO₂, on average": -0.66, "OH, on average": -0.57}, "most_positive_proton": {"on": "O", "ωB97M-V_charge_e": 0.376, "B3LYP-D4_bond_length_Å": 0.966}, "ωB97M-V_levels_eV": {"highest filled": -9.588, "lowest empty": 0.89}, "ωB97M-V_dipole_D": 15.62, "ωB97M-V_SMD_solvation_energy_kJ_per_mol": -842.7, "B3LYP-D4_zero_point_energy_kJ_per_mol": 499.3, "symmetry_number": 1, "searched": {"relaxations by the learned potential": 528, "constitutions ranked by DFT": 63, "forms that DFT began to relax": 18}, "B3LYP-D4_harmonic_wavenumbers_cm⁻¹": "30 46 57 72 78 89 126 131 140 150 161 179 190 192 208 222 231 262 272 275 290 318 352 392 425 439 442 484 494 500 523 549 559 568 585 589 619 647 699 720 873 900 921 936 961 1042 1084 1092 1102 1154 1178 1296 1310 1353 1362 1408 1420 1444 1459 1562 1582 1590 1619 3026 3060 3115 3122 3481 3492 3554 3566 3600 3820 3842 3847", "B3LYP-D4_atoms_Å": "Hf 0.000 0.000 0.000; N -1.322 1.692 -1.154; C -0.543 2.640 -1.954; C 0.858 2.796 -1.371; O 1.222 1.890 -0.547; O 1.572 3.752 -1.731; H -1.830 2.182 -0.414; H -2.032 1.228 -1.721; H -1.020 3.629 -2.044; H -0.421 2.242 -2.974; N 2.323 -0.187 0.763; C 3.391 -0.564 -0.176; C 3.428 -2.062 -0.500; O 2.804 -2.857 0.259; O 4.129 -2.402 -1.491; H 2.369 -0.802 1.579; H 2.518 0.754 1.110; H 3.272 0.001 -1.111; H 4.388 -0.313 0.229; O 0.132 -1.975 0.661; O -0.192 1.036 1.797; O 0.569 -0.576 -1.911; O -2.027 -0.553 0.076; H 1.035 -2.344 0.628; H 0.406 1.757 2.032; H 0.969 0.039 -2.539; H -2.120 -1.432 0.467", "its_clusters_with_outer_waters": [{"hydrogen_bonds_given_to_the_outer_waters": 1, "hydrogen_bonds_taken_from_them": 11, "ωB97M-V_charge_on_them_e": -0.78, "B3LYP-D4_bonds_to_the_centre_Å": {"carboxyl O of C₂H₄NO₂": [2.256], "amine N of C₂H₄NO₂": [2.411, 2.423], "OH": [2.054, 2.104, 2.117, 2.13]}, "ωB97M-V_chemical_potential_less_that_with_no_outer_waters_kJ_per_mol": -59.4}], "the_first_cluster's_B3LYP-D4_atoms_Å": "Hf 0.000 0.000 0.000; N -1.353 1.344 -1.474; C -0.590 2.077 -2.490; C 0.827 2.319 -1.996; O 1.209 1.615 -1.010; O 1.560 3.156 -2.574; H -1.868 1.995 -0.877; H -2.059 0.745 -1.909; H -1.056 3.031 -2.776; H -0.506 1.463 -3.401; N 2.294 -0.076 0.775; C 3.355 -0.627 -0.083; C 3.205 -2.120 -0.369; O 2.685 -2.848 0.534; O 3.646 -2.551 -1.463; H 2.329 -0.521 1.694; H 2.510 0.908 0.944; H 3.369 -0.074 -1.027; H 4.349 -0.501 0.383; O 0.097 -1.811 1.118; O -0.004 1.475 1.500; O 0.460 -1.053 -1.702; O -2.035 -0.404 0.423; H 0.973 -2.232 1.024; H -0.718 1.443 2.151; H 1.161 -0.890 -2.363; H -2.127 -1.115 1.073; O -3.483 1.707 1.260; H -2.821 2.384 1.462; H -2.947 0.922 0.960; O 2.928 -2.527 3.306; H 2.088 -2.071 3.531; H 2.880 -2.637 2.330; O 1.304 -5.149 -0.138; H 0.387 -4.835 0.008; H 1.857 -4.358 0.065; O -1.225 -3.930 0.253; H -1.923 -4.196 0.869; H -0.812 -3.096 0.637; O 3.866 1.653 -3.284; H 3.101 2.232 -3.081; H 4.451 1.761 -2.499; O -3.400 -1.195 -1.803; H -2.747 -1.847 -2.142; H -2.981 -0.904 -0.953; O 5.299 2.194 -0.934; H 6.107 2.705 -1.093; H 4.616 2.866 -0.676; O 3.290 3.963 -0.425; H 2.716 3.719 -1.183; H 2.774 3.703 0.377; O -1.288 -2.984 -2.388; H -1.374 -3.443 -1.525; H -0.610 -2.279 -2.194; O 0.411 -1.254 3.716; H 0.525 -0.293 3.770; H 0.218 -1.426 2.750; O 2.694 -0.874 -3.500; H 3.143 -1.460 -2.851; H 3.137 0.001 -3.402; O 1.874 3.301 1.865; H 2.466 2.939 2.540; H 1.152 2.611 1.753"}], "run_times": ["a search by a learned potential (OrbMol-v2, with a cheap continuum), with single points and forces by B3LYP-D4 in C-PCM water in PySCF, 2 runs (26 atoms): 440 to 666 s each on 8 vCPUs (AMD EPYC, Intel Xeon).", "relaxation of the likeliest forms by B3LYP-D4 in C-PCM water, in PySCF, 4 runs (20 to 23 atoms): 291 to 835 s each on 8 vCPUs (AMD EPYC, Intel Xeon).", "a search by a learned potential (OrbMol-v2, with a cheap continuum and a closed-shell stand-in for the centre), with single points and forces by B3LYP-D4 in C-PCM water in PySCF, 2 runs (23 to 26 atoms): 449 to 776 s each on 8 vCPUs (AMD EPYC, Intel Xeon).", "a search by a learned potential (OrbMol-v2, with a cheap continuum), with single points by B3LYP-D4 in C-PCM water in PySCF, 3 runs (3 to 10 atoms): 18 to 89 s each on 8 vCPUs (AMD EPYC, Intel Xeon).", "relaxation of the likeliest forms by B3LYP-D4 in C-PCM water, in PySCF, 3 runs (3 to 10 atoms): 17 to 198 s each on 4 vCPUs (AMD EPYC).", "vibrations by B3LYP-D4 in C-PCM water, in PySCF, 2 runs (3 to 10 atoms): 5 to 87 s each on 4 vCPUs (AMD EPYC).", "def2-TZVPD single points in PySCF, in four functionals in SMD water, and in ωB97M-V also in C-PCM and a vacuum, 9 runs (3 to 23 atoms): 11 to 901 s each on 4 vCPUs (AMD EPYC, Intel Xeon).", "vibrations by B3LYP-D4 in C-PCM water, in PySCF, 3 runs (20 to 27 atoms): 453 to 1,073 s each on 16 vCPUs (AMD EPYC).", "a search for forms with more bound waters by a learned potential (OrbMol-v2, with a cheap continuum), with single points by B3LYP-D4 in C-PCM water in PySCF, 2 runs (23 to 30 atoms): 69 to 71 s each on 8 vCPUs (AMD EPYC, Intel Xeon).", "a search of outer waters by a learned potential (OrbMol-v2, with a cheap continuum), 6 runs (46 to 63 atoms): 730 to 1,271 s each on 32 vCPUs (AMD EPYC, Intel Xeon).", "relaxation with outer waters by B3LYP-D4 in C-PCM water, in PySCF, 7 runs (46 to 56 atoms): 357 to 2,014 s each on 16 vCPUs (AMD EPYC, Intel Xeon).", "a search of outer waters by a learned potential (OrbMol-v2, with a cheap continuum), with a closed-shell stand-in for the centre, 3 runs (56 to 63 atoms): 862 to 1,854 s each on 32 vCPUs (AMD EPYC, Intel Xeon).", "def2-TZVPD single points in PySCF, in three functionals in SMD water, 3 runs (56 to 63 atoms): 694 to 1,486 s each on 32 vCPUs (AMD EPYC).", "vibrations with outer waters by B3LYP-D4 in C-PCM water, in PySCF, 10 runs (46 to 63 atoms): 1,447 to 6,208 s each on 32 vCPUs (AMD EPYC, Intel Xeon).", "def2-TZVPD single points in PySCF, in three functionals in SMD water, 3 runs (46 atoms): 569 to 579 s each on 16 vCPUs (AMD EPYC).", "a search by a learned potential (OrbMol-v2, with a cheap continuum), with single points and forces by B3LYP-D4 in C-PCM water in PySCF (33 atoms): 1,055 s on 16 vCPUs (AMD EPYC).", "relaxation of the likeliest forms by B3LYP-D4 in C-PCM water, in PySCF, 2 runs (30 atoms): 826 to 1,101 s each on 16 vCPUs (AMD EPYC).", "a search by a learned potential (OrbMol-v2, with a cheap continuum and a closed-shell stand-in for the centre), with single points and forces by B3LYP-D4 in C-PCM water in PySCF (33 atoms): 1,285 s on 16 vCPUs (AMD EPYC).", "def2-TZVPD single points in PySCF, in four functionals in SMD water, and in ωB97M-V also in C-PCM and a vacuum, 3 runs (27 atoms): 796 to 1,046 s each on 8 vCPUs (AMD EPYC, Intel Xeon).", "relaxation with outer waters by B3LYP-D4 in C-PCM water, in PySCF, 2 runs (63 atoms): 1,022 to 1,701 s each on 32 vCPUs (AMD EPYC)."]}